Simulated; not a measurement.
{"film": "amorphous SiOCN with 11% H", "gas": "HF", "bond": "Si–O", "reaction": "Si–O + HF → Si–F + H–O", "method": "Plane-wave PAW DFT in VASP 6.6.1, at Γ, in fixed periodic cells with one molecule and no spin. The learned potential PET-MAD, with D3(BJ), proposed paths from each bond's roomiest sides, chose the bonds that DFT repeats, and chose the optimiser's steps. r²SCAN+rVV10 converged every minimum and saddle on its own forces at 400 eV, and relaxed down both sides of each saddle. Vibrations, and the energies that an outcome or a doubt quotes, are also at those settings. The other energies are single points at those structures, at 600 eV and with harder PAW datasets for most non-metals, in r²SCAN+rVV10, r²SCAN, rev-vdW-DF2 and PBE0-D3(BJ), of which the last three may prefer other structures. The top and the products were also tried as a triplet and with opposed spins, in r²SCAN+rVV10.", "cells": "The film is modelled by 5 periodic cells, with no surface, which were chosen from 12 for a low energy and a wide gap. Each was built from chosen groups, with no dangling bond, by Wooten, Winer and Weaire's bond switching on our own rough springs, at a chosen 2.25 g/cm³, so its chemistry is assumed, and a deposited film has more defects. The learned potential PET-MAD-S 1.6 then relaxed each, with or without a brief anneal, and kept whichever of 40 or more local disturbances lowered it, and r²SCAN+rVV10 relaxed it to zero stress. This record uses 3 of them, with their atoms relaxed again in VASP.", "atoms_in_a_cell": {"Si": 40, "O": 40, "N": 18, "C": 10, "H": 14}, "check_against_measurements": "These reactions missed our check against the literature, which is thin, and covers only H₂O and H₂ at Si–O, Ge–O, Si–Si and Si–N. With zero-point energies, r²SCAN+rVV10's lowest energies of reaction were 0.5 to 1.6 eV under four measured enthalpies, in silica, a sodium silicate and amorphous silicon, with one sign right. That mean error of 1.1 eV, or 530% of their size, misses both our first mark of 35% and the looser 0.3 eV that replaced it. Looking afterwards, we found each measured value between our lowest and typical ones, so these quickly made cells' most strained bonds are probably weaker than those that such measurements see. Only two of three measured orders were right, as H₂ came out harder to free from silicon than from its nitride. Two barriers met their mark of 25% on average, which says little: H₂'s release from silicon was 36% too high, and SiO₂'s typical barrier for H₂O matched a value that a model only extrapolates from the growth of cracks.", "known_errors": "In 14 such reactions of small molecules, all four functionals put the top too low against CCSD(T), by 0.16 to 0.23 eV on average (12 to 18%). So their agreement doesn't bound the error, and a rate may be 10³ to 10⁴ times too high at 25 °C, though tunnelling would raise the true one. Their energies of reaction were 0.03 to 0.05 eV off (4 to 8%). At 26 bonds in films, none of them a sulphide or selenide, our second DFT code agreed in r²SCAN+rVV10 to about 0.01 eV (1 to 2%). So did a 2×2×2 mesh, but for In₂O₃ and silicon's Si–Si, where it was 0.05 to 0.08 eV higher (3 to 13%). The search can miss the molecule's lowest pose near a bond, which leaves a barrier too low. The rest is by the learned potential. In a cell twice as wide, tops moved by 0.05 eV on average (3%) and products by 0.08 eV (13%), mostly down. The choice of random bonds leaves a typical value unsure by about 0.2 eV (11% of a top, and 27% of an energy of reaction), and a lowest value depends on these cells' few most strained bonds. In eight cases of silicon's compounds with no metal, a search with twice the effort moved no lowest or median top or energy of reaction by over 0.07 eV (7% of their mean size).", "definitions": "The molecule H–Y splits across one of the film's bonds M–X, to give M–Y and X–H. Here M is Si, X is O, and Y is the molecule's F. Energies over the free gas include the strain of making room in a cell of fixed volume, which a surface would spare, and which can outweigh the bonds' own energies in a dense film or for a large molecule. The molecule reacts alone, inside the film. A second molecule, a surface, a charge or a radical can lower the barrier greatly. Other reactions, as where H goes to an atom that isn't bonded to M, weren't searched, and may be easier or end lower. These products too may lie lower once they have moved further apart. The top is the path's highest saddle, and the barrier counts from the lowest minimum found before it, which is usually the intact molecule near the bond or bound to M. Its way through the film to that minimum isn't included, and may be the slower step. The potential also proposed other forms of the molecule and of the products near the path's two ends, and the ways between those and the path weren't followed. The energy of reaction is that of the products' lowest form found. Where the film relaxed lower once the gas was taken away, energies count from that. Rates are for one bond, by harmonic transition-state theory, with no tunnelling or back reaction. Only the molecule, M, X and X's own H vibrate, none more softly than 60 cm⁻¹. A prefactor goes with the barrier as given, and so holds the zero-point term. The rate at 1 bar is the rate once there times the chance that a molecule is there, in equilibrium with an ideal gas, and free energies have each gas at 1 bar. The film needn't last at these temperatures.", "search": "The cells have 240 such bonds. The potential searched 24 at random, and 24 more whose tops or products were their cell's lowest in a quicker look at the rest. At the random ones it found a saddle at 23 and products that didn't last at 1. Those counts aren't DFT's.", "summary_eV": {"the lowest top over the free gas": {"r²SCAN+rVV10": 0.09, "r²SCAN": 0.25, "rev-vdW-DF2": 0.13, "PBE0-D3(BJ)": 0.25}, "the barrier at the bond with the lowest top": {"r²SCAN+rVV10": 0.71, "r²SCAN": 0.74, "rev-vdW-DF2": 0.71, "PBE0-D3(BJ)": 0.82}, "the lowest energy of reaction": {"r²SCAN+rVV10": -1.44, "r²SCAN": -1.29, "rev-vdW-DF2": -1.24, "PBE0-D3(BJ)": -1.26}, "a typical top over the free gas": {"r²SCAN+rVV10": 1.13, "r²SCAN": 1.29, "rev-vdW-DF2": 1.17, "PBE0-D3(BJ)": 1.28, "note": "It's over 3 bonds. M and X stay bonded at 3 of them. A doubt at one of them: The path's own end is only 0.17 eV under its top, so the way on to the products' lowest form may pass higher."}, "a typical barrier": {"r²SCAN+rVV10": 1.73, "r²SCAN": 1.75, "rev-vdW-DF2": 1.7, "PBE0-D3(BJ)": 1.79, "note": "It's over 3 bonds. M and X stay bonded at 3 of them. A doubt at one of them: The path's own end is only 0.17 eV under its top, so the way on to the products' lowest form may pass higher."}, "a typical energy of reaction": {"r²SCAN+rVV10": 0.44, "r²SCAN": 0.61, "rev-vdW-DF2": 0.55, "PBE0-D3(BJ)": 0.57, "note": "It's over 3 bonds. M and X stay bonded at 3 of them."}}, "methods_agree_on": {"the sign of the lowest energy of reaction": true, "the sign of a typical energy of reaction": true, "the order of the bonds' tops": true, "the order of their energies of reaction": true}, "bonds": [{"cell": 1, "atoms_M_and_X": [3, 61], "chosen_for": "being typical", "outcome": "The path has one saddle. The products' lowest form is 0.33 eV under the path's own end. M and X stay bonded in the products.", "over_the_free_gas_and_the_bare_film_eV": {"before the top": {"r²SCAN+rVV10": -0.5, "r²SCAN": -0.36, "rev-vdW-DF2": -0.44, "PBE0-D3(BJ)": -0.42}, "top": {"r²SCAN+rVV10": 1.06, "r²SCAN": 1.22, "rev-vdW-DF2": 1.1, "PBE0-D3(BJ)": 1.19}, "products": {"r²SCAN+rVV10": 0.52, "r²SCAN": 0.7, "rev-vdW-DF2": 0.63, "PBE0-D3(BJ)": 0.64}}, "barrier_eV": {"r²SCAN+rVV10": 1.55, "r²SCAN": 1.59, "rev-vdW-DF2": 1.54, "PBE0-D3(BJ)": 1.62}, "r²SCAN+rVV10": {"zero-point_energies_to_add_eV": {"before the top": 0.07, "top": 0.03, "products": 0.1}, "top's_imaginary_wavenumber_with_the_rest_of_the_film_held_per_cm": 265, "bare_film": {"M's_neighbours_Å": "O 1.62, O 1.62, O 1.63, N 1.73", "X's_neighbours_Å": "Si 1.62, Si 1.64", "angles_at_X_from_M_degrees": [120], "distances_Å": {"M–X": 1.62}, "Bader_charges": {"M": 3.21, "X": -1.64}, "gap_at_Γ_eV": {"r²SCAN+rVV10": 4.89, "PBE0-D3(BJ)": 6.67}}, "before the top": {"distances_Å": {"M–X": 1.62, "M–Y": 3.86, "Y–H": 0.95, "X–H": 2.88}, "Bader_charges": {"M": 3.21, "X": -1.64, "Y": -0.79, "H": 0.76}, "Y's_neighbours_Å": "H 0.95", "gap_at_Γ_eV": {"r²SCAN+rVV10": 4.87, "PBE0-D3(BJ)": 6.66}}, "top": {"distances_Å": {"M–X": 1.74, "M–Y": 2.02, "Y–H": 1.38, "X–H": 1.06}, "Bader_charges": {"M": 3.22, "X": -1.57, "Y": -0.81, "H": 0.7}, "gap_at_Γ_eV": {"r²SCAN+rVV10": 4.9, "PBE0-D3(BJ)": 6.66}}, "products": {"distances_Å": {"M–X": 1.8, "M–Y": 1.66, "Y–H": 3.24, "X–H": 0.99}, "Bader_charges": {"M": 3.24, "X": -1.53, "Y": -0.86, "H": 0.68}, "Y's_neighbours_Å": "Si 1.66", "gap_at_Γ_eV": {"r²SCAN+rVV10": 4.87, "PBE0-D3(BJ)": 6.67}}, "atoms_about_M_at_the_top_Å": "Si(M) 0.00 0.00 0.00; O -1.59 0.32 -0.08; O 0.80 -1.41 -0.14; O(X) 0.52 1.17 1.19; N 0.65 0.83 -1.46; F(Y) -0.26 -0.78 1.84; H(H) 0.24 0.50 1.96; Si 2.29 -1.65 0.51; Si 0.02 2.80 1.13; Si 1.83 2.09 -1.29; O 2.52 -0.57 1.72; H -1.70 -0.96 2.54; N -1.72 2.81 0.92; C 1.04 3.41 -0.24; N -2.58 -0.69 3.00; O -0.82 1.20 3.86; N 0.47 3.40 2.66", "rates": {"25 °C": {"log10_prefactor_per_s": 12.3, "log10_rate_once_there_per_s": -13.9, "log10_rate_at_1_bar_per_s": -14.0, "its_range_over_the_methods": [-15.7, -13.9], "free_energy_of_reaction_eV": 1.04}, "400 °C": {"log10_prefactor_per_s": 11.8, "log10_rate_once_there_per_s": 0.2, "log10_rate_at_1_bar_per_s": -2.9, "its_range_over_the_methods": [-4.1, -2.9], "free_energy_of_reaction_eV": 1.62}, "900 °C": {"log10_prefactor_per_s": 11.6, "log10_rate_once_there_per_s": 5.0, "log10_rate_at_1_bar_per_s": 0.6, "its_range_over_the_methods": [-0.1, 0.6], "free_energy_of_reaction_eV": 2.36}}}, "doubts": ["Some of these results are doubtful; see the notes after them."], "notes_on_the_results": {"doubts": ["The path's own end is only 0.17 eV under its top, so the way on to the products' lowest form may pass higher."]}}, {"cell": 2, "atoms_M_and_X": [3, 69], "chosen_for": "a low top", "outcome": "The path has 2 saddles. The barrier counts from another minimum of the molecule's, which lies 0.14 eV under the path's start.", "over_the_free_gas_and_the_bare_film_eV": {"before the top": {"r²SCAN+rVV10": -0.62, "r²SCAN": -0.49, "rev-vdW-DF2": -0.58, "PBE0-D3(BJ)": -0.57}, "top": {"r²SCAN+rVV10": 0.09, "r²SCAN": 0.25, "rev-vdW-DF2": 0.13, "PBE0-D3(BJ)": 0.25}, "products": {"r²SCAN+rVV10": -0.37, "r²SCAN": -0.2, "rev-vdW-DF2": -0.29, "PBE0-D3(BJ)": -0.15}}, "barrier_eV": {"r²SCAN+rVV10": 0.71, "r²SCAN": 0.74, "rev-vdW-DF2": 0.71, "PBE0-D3(BJ)": 0.82}, "r²SCAN+rVV10": {"zero-point_energies_to_add_eV": {"before the top": 0.07, "top": 0.0, "products": 0.1}, "top's_imaginary_wavenumber_with_the_rest_of_the_film_held_per_cm": 492, "each_step's_start,_saddle_and_end_over_the_path's_start,_at_the_search's_settings,_eV": [[0.0, 0.52, 0.14], [0.14, 0.3, 0.13]], "bare_film": {"M's_neighbours_Å": "O 1.65, N 1.73, N 1.78, C 1.86", "X's_neighbours_Å": "Si 1.65, Si 1.66", "angles_at_X_from_M_degrees": [121], "distances_Å": {"M–X": 1.65}, "Bader_charges": {"M": 3.05, "X": -1.62}, "gap_at_Γ_eV": {"r²SCAN+rVV10": 4.34, "PBE0-D3(BJ)": 6.04}}, "before the top": {"distances_Å": {"M–X": 1.65, "M–Y": 3.53, "Y–H": 0.96, "X–H": 3.37}, "Bader_charges": {"M": 3.05, "X": -1.62, "Y": -0.78, "H": 0.74}, "Y's_neighbours_Å": "H 0.96", "gap_at_Γ_eV": {"r²SCAN+rVV10": 4.34, "PBE0-D3(BJ)": 6.03}}, "top": {"distances_Å": {"M–X": 1.8, "M–Y": 2.06, "Y–H": 1.22, "X–H": 1.16}, "Bader_charges": {"M": 3.04, "X": -1.55, "Y": -0.8, "H": 0.68}, "gap_at_Γ_eV": {"r²SCAN+rVV10": 4.34, "PBE0-D3(BJ)": 6.03}}, "products": {"distances_Å": {"M–X": 3.69, "M–Y": 1.61, "Y–H": 1.83, "X–H": 0.96}, "Bader_charges": {"M": 3.04, "X": -1.46, "Y": -0.86, "H": 0.67}, "Y's_neighbours_Å": "Si 1.61", "gap_at_Γ_eV": {"r²SCAN+rVV10": 4.24, "PBE0-D3(BJ)": 5.93}}, "atoms_about_M_at_the_top_Å": "Si(M) 0.00 0.00 0.00; N 0.42 1.50 -0.85; N -1.63 0.38 0.59; O(X) -0.33 -1.02 -1.45; C 1.60 -0.18 0.96; H(H) -0.39 -1.86 -0.66; F(Y) -0.33 -1.95 0.56; H 1.79 0.76 1.49; H 1.50 -0.98 1.71; Si -0.25 1.64 -2.41; Si -2.51 1.49 -0.49; Si -1.77 -0.80 -2.35; Si -2.33 -0.49 1.96; C -2.04 1.00 -2.31; O 2.58 -1.93 -0.99; O -2.79 -1.60 -1.40; O 0.42 0.64 -3.51; O -2.62 -2.09 2.18; H 0.71 -2.88 3.11; O -1.79 -1.50 -3.80", "rates": {"25 °C": {"log10_prefactor_per_s": 13.1, "log10_rate_once_there_per_s": 1.0, "log10_rate_at_1_bar_per_s": 1.0, "its_range_over_the_methods": [-0.7, 1.1], "free_energy_of_reaction_eV": 0.14}, "400 °C": {"log10_prefactor_per_s": 12.3, "log10_rate_once_there_per_s": 6.9, "log10_rate_at_1_bar_per_s": 4.8, "its_range_over_the_methods": [3.6, 4.8], "free_energy_of_reaction_eV": 0.68}, "900 °C": {"log10_prefactor_per_s": 12.0, "log10_rate_once_there_per_s": 9.0, "log10_rate_at_1_bar_per_s": 5.1, "its_range_over_the_methods": [4.4, 5.1], "free_energy_of_reaction_eV": 1.38}}}}, {"cell": 2, "atoms_M_and_X": [20, 76], "chosen_for": "being typical", "outcome": "The path has one saddle. M and X stay bonded in the products.", "over_the_free_gas_and_the_bare_film_eV": {"before the top": {"r²SCAN+rVV10": -0.53, "r²SCAN": -0.38, "rev-vdW-DF2": -0.42, "PBE0-D3(BJ)": -0.43}, "top": {"r²SCAN+rVV10": 1.21, "r²SCAN": 1.37, "rev-vdW-DF2": 1.22, "PBE0-D3(BJ)": 1.38}, "products": {"r²SCAN+rVV10": 0.34, "r²SCAN": 0.5, "rev-vdW-DF2": 0.45, "PBE0-D3(BJ)": 0.49}}, "barrier_eV": {"r²SCAN+rVV10": 1.74, "r²SCAN": 1.75, "rev-vdW-DF2": 1.65, "PBE0-D3(BJ)": 1.8}, "r²SCAN+rVV10": {"zero-point_energies_to_add_eV": {"before the top": 0.08, "top": -0.01, "products": 0.11}, "top's_imaginary_wavenumber_with_the_rest_of_the_film_held_per_cm": 575, "bare_film": {"M's_neighbours_Å": "O 1.62, O 1.66, N 1.76, C 1.87", "X's_neighbours_Å": "Si 1.64, Si 1.66", "angles_at_X_from_M_degrees": [120], "distances_Å": {"M–X": 1.66}, "Bader_charges": {"M": 3.07, "X": -1.63}, "gap_at_Γ_eV": {"r²SCAN+rVV10": 4.34, "PBE0-D3(BJ)": 6.04}}, "before the top": {"distances_Å": {"M–X": 1.69, "M–Y": 3.61, "Y–H": 0.96, "X–H": 1.57}, "Bader_charges": {"M": 3.07, "X": -1.63, "Y": -0.81, "H": 0.76}, "Y's_neighbours_Å": "H 0.96", "gap_at_Γ_eV": {"r²SCAN+rVV10": 4.34, "PBE0-D3(BJ)": 6.04}}, "top": {"distances_Å": {"M–X": 1.78, "M–Y": 2.0, "Y–H": 1.18, "X–H": 1.19}, "Bader_charges": {"M": 3.08, "X": -1.57, "Y": -0.8, "H": 0.68}, "gap_at_Γ_eV": {"r²SCAN+rVV10": 4.42, "PBE0-D3(BJ)": 6.15}}, "products": {"distances_Å": {"M–X": 1.87, "M–Y": 1.67, "Y–H": 2.43, "X–H": 0.98}, "Bader_charges": {"M": 3.12, "X": -1.5, "Y": -0.87, "H": 0.67}, "Y's_neighbours_Å": "Si 1.67", "gap_at_Γ_eV": {"r²SCAN+rVV10": 4.36, "PBE0-D3(BJ)": 6.1}}, "atoms_about_M_at_the_top_Å": "Si(M) 0.00 0.00 0.00; O -0.23 -1.22 -1.08; N 1.05 1.05 -0.97; O(X) 1.05 -0.99 1.04; C -1.74 0.06 0.69; H(H) 0.98 -0.02 1.72; F(Y) 0.41 1.01 1.68; H -1.94 -1.00 0.92; H -1.77 0.63 1.62; Si 2.38 -1.77 0.34; Si 2.16 0.21 -2.06; C 3.24 -0.58 -0.74; H 2.29 0.77 2.70; C 1.80 -3.28 -0.69; C 2.93 1.49 2.21; O 3.43 -1.88 1.61; O 1.07 3.74 1.99", "rates": {"25 °C": {"log10_prefactor_per_s": 13.6, "log10_rate_once_there_per_s": -15.8, "log10_rate_at_1_bar_per_s": -15.8, "its_range_over_the_methods": [-17.5, -14.9], "free_energy_of_reaction_eV": 0.87}, "400 °C": {"log10_prefactor_per_s": 12.8, "log10_rate_once_there_per_s": -0.2, "log10_rate_at_1_bar_per_s": -3.5, "its_range_over_the_methods": [-4.8, -3.5], "free_energy_of_reaction_eV": 1.44}, "900 °C": {"log10_prefactor_per_s": 12.6, "log10_rate_once_there_per_s": 5.1, "log10_rate_at_1_bar_per_s": 0.4, "its_range_over_the_methods": [-0.4, 0.4], "free_energy_of_reaction_eV": 2.18}}}}, {"cell": 3, "atoms_M_and_X": [5, 77], "chosen_for": "a low top", "outcome": "The path has one saddle.", "over_the_free_gas_and_the_bare_film_eV": {"before the top": {"r²SCAN+rVV10": -0.6, "r²SCAN": -0.45, "rev-vdW-DF2": -0.52, "PBE0-D3(BJ)": -0.51}, "top": {"r²SCAN+rVV10": 0.19, "r²SCAN": 0.34, "rev-vdW-DF2": 0.24, "PBE0-D3(BJ)": 0.37}, "products": {"r²SCAN+rVV10": -1.34, "r²SCAN": -1.18, "rev-vdW-DF2": -1.13, "PBE0-D3(BJ)": -1.16}}, "barrier_eV": {"r²SCAN+rVV10": 0.79, "r²SCAN": 0.79, "rev-vdW-DF2": 0.76, "PBE0-D3(BJ)": 0.87}, "r²SCAN+rVV10": {"zero-point_energies_to_add_eV": {"before the top": 0.07, "top": -0.01, "products": 0.11}, "top's_imaginary_wavenumber_with_the_rest_of_the_film_held_per_cm": 434, "bare_film": {"M's_neighbours_Å": "O 1.61, O 1.62, O 1.63, O 1.63", "X's_neighbours_Å": "Si 1.63, Si 1.64", "angles_at_X_from_M_degrees": [144], "distances_Å": {"M–X": 1.63}, "Bader_charges": {"M": 3.26, "X": -1.63}, "gap_at_Γ_eV": {"r²SCAN+rVV10": 4.68, "PBE0-D3(BJ)": 6.46}}, "before the top": {"distances_Å": {"M–X": 1.63, "M–Y": 3.68, "Y–H": 0.95, "X–H": 2.78}, "Bader_charges": {"M": 3.26, "X": -1.63, "Y": -0.8, "H": 0.76}, "Y's_neighbours_Å": "H 0.95", "gap_at_Γ_eV": {"r²SCAN+rVV10": 4.71, "PBE0-D3(BJ)": 6.49}}, "top": {"distances_Å": {"M–X": 1.79, "M–Y": 2.01, "Y–H": 1.15, "X–H": 1.22}, "Bader_charges": {"M": 3.26, "X": -1.56, "Y": -0.8, "H": 0.68}, "gap_at_Γ_eV": {"r²SCAN+rVV10": 4.68, "PBE0-D3(BJ)": 6.44}}, "products": {"distances_Å": {"M–X": 2.85, "M–Y": 1.59, "Y–H": 2.59, "X–H": 0.97}, "Bader_charges": {"M": 3.28, "X": -1.46, "Y": -0.86, "H": 0.64}, "Y's_neighbours_Å": "Si 1.59", "gap_at_Γ_eV": {"r²SCAN+rVV10": 4.67, "PBE0-D3(BJ)": 6.45}}, "atoms_about_M_at_the_top_Å": "Si(M) 0.00 0.00 0.00; O 1.18 0.51 -0.98; O -0.57 1.22 0.92; O 0.65 -0.92 1.18; O(X) -0.59 -1.47 -0.84; H(H) -1.17 -0.63 -1.49; F(Y) -1.36 0.51 -1.39; Si 2.04 -1.70 1.35; Si -1.62 -2.78 -0.58; O 1.01 -0.81 -3.29; O -2.99 -1.85 -0.46; O -1.46 -3.49 0.90; H -4.01 1.07 -1.14; C -1.42 -4.07 -2.03", "rates": {"25 °C": {"log10_prefactor_per_s": 13.1, "log10_rate_once_there_per_s": -0.2, "log10_rate_at_1_bar_per_s": -0.2, "its_range_over_the_methods": [-1.6, 0.3], "free_energy_of_reaction_eV": -0.82}, "400 °C": {"log10_prefactor_per_s": 12.3, "log10_rate_once_there_per_s": 6.4, "log10_rate_at_1_bar_per_s": 4.1, "its_range_over_the_methods": [2.7, 4.1], "free_energy_of_reaction_eV": -0.25}, "900 °C": {"log10_prefactor_per_s": 12.0, "log10_rate_once_there_per_s": 8.7, "log10_rate_at_1_bar_per_s": 4.7, "its_range_over_the_methods": [3.9, 4.7], "free_energy_of_reaction_eV": 0.48}}}}, {"cell": 3, "atoms_M_and_X": [34, 59], "chosen_for": "being typical", "outcome": "The path has one saddle. M and X stay bonded in the products.", "over_the_free_gas_and_the_bare_film_eV": {"before the top": {"r²SCAN+rVV10": -0.78, "r²SCAN": -0.63, "rev-vdW-DF2": -0.72, "PBE0-D3(BJ)": -0.7}, "top": {"r²SCAN+rVV10": 1.12, "r²SCAN": 1.29, "rev-vdW-DF2": 1.18, "PBE0-D3(BJ)": 1.26}, "products": {"r²SCAN+rVV10": 0.46, "r²SCAN": 0.63, "rev-vdW-DF2": 0.57, "PBE0-D3(BJ)": 0.58}}, "barrier_eV": {"r²SCAN+rVV10": 1.9, "r²SCAN": 1.92, "rev-vdW-DF2": 1.9, "PBE0-D3(BJ)": 1.96}, "r²SCAN+rVV10": {"zero-point_energies_to_add_eV": {"before the top": 0.07, "top": 0.0, "products": 0.12}, "top's_imaginary_wavenumber_with_the_rest_of_the_film_held_per_cm": 561, "bare_film": {"M's_neighbours_Å": "O 1.63, O 1.66, N 1.72, C 1.99", "X's_neighbours_Å": "Si 1.63, Si 1.65", "angles_at_X_from_M_degrees": [126], "distances_Å": {"M–X": 1.63}, "Bader_charges": {"M": 3.05, "X": -1.64}, "gap_at_Γ_eV": {"r²SCAN+rVV10": 4.68, "PBE0-D3(BJ)": 6.46}}, "before the top": {"distances_Å": {"M–X": 1.63, "M–Y": 4.05, "Y–H": 0.98, "X–H": 2.96}, "Bader_charges": {"M": 3.05, "X": -1.64, "Y": -0.81, "H": 0.75}, "Y's_neighbours_Å": "H 0.98", "gap_at_Γ_eV": {"r²SCAN+rVV10": 4.75, "PBE0-D3(BJ)": 6.53}}, "top": {"distances_Å": {"M–X": 1.76, "M–Y": 2.05, "Y–H": 1.24, "X–H": 1.15}, "Bader_charges": {"M": 3.04, "X": -1.58, "Y": -0.8, "H": 0.68}, "gap_at_Γ_eV": {"r²SCAN+rVV10": 4.73, "PBE0-D3(BJ)": 6.51}}, "products": {"distances_Å": {"M–X": 1.93, "M–Y": 1.65, "Y–H": 1.95, "X–H": 0.99}, "Bader_charges": {"M": 3.1, "X": -1.55, "Y": -0.86, "H": 0.69}, "Y's_neighbours_Å": "Si 1.65", "gap_at_Γ_eV": {"r²SCAN+rVV10": 4.49, "PBE0-D3(BJ)": 6.31}}, "atoms_about_M_at_the_top_Å": "Si(M) 0.00 0.00 0.00; O -0.42 0.72 1.45; N 1.42 -0.61 0.75; O(X) -1.61 -0.69 -0.14; C -0.01 1.04 -1.70; H(H) -1.06 -1.61 -0.57; F(Y) 0.07 -1.78 -1.02; H 1.42 -0.30 1.72; Si -2.78 -0.13 -1.24; O 2.71 -0.57 -1.50; Si -0.51 -0.10 -3.21; N -2.89 1.54 -0.95; C -2.20 -0.87 -2.87; C 0.83 -1.29 -3.61; H 0.65 -2.26 -3.14; O -2.35 -3.05 -0.86; O -3.07 -2.43 1.45; N -4.17 -1.04 -0.87; Si -3.69 -2.45 -0.02; Si -2.46 -2.85 -2.51", "rates": {"25 °C": {"log10_prefactor_per_s": 13.3, "log10_rate_once_there_per_s": -18.9, "log10_rate_at_1_bar_per_s": -18.9, "its_range_over_the_methods": [-19.9, -18.9], "free_energy_of_reaction_eV": 1.0}, "400 °C": {"log10_prefactor_per_s": 12.6, "log10_rate_once_there_per_s": -1.7, "log10_rate_at_1_bar_per_s": -3.0, "its_range_over_the_methods": [-4.3, -3.0], "free_energy_of_reaction_eV": 1.58}, "900 °C": {"log10_prefactor_per_s": 12.4, "log10_rate_once_there_per_s": 4.2, "log10_rate_at_1_bar_per_s": 0.6, "its_range_over_the_methods": [-0.1, 0.6], "free_energy_of_reaction_eV": 2.35}}}}, {"cell": 3, "atoms_M_and_X": [36, 77], "chosen_for": "low products", "outcome": "The path has one saddle.", "over_the_free_gas_and_the_bare_film_eV": {"before the top": {"r²SCAN+rVV10": 0.33, "r²SCAN": 0.52, "rev-vdW-DF2": 0.5, "PBE0-D3(BJ)": 0.51}, "top": {"r²SCAN+rVV10": 0.84, "r²SCAN": 1.02, "rev-vdW-DF2": 0.9, "PBE0-D3(BJ)": 1.05}, "products": {"r²SCAN+rVV10": -1.44, "r²SCAN": -1.29, "rev-vdW-DF2": -1.24, "PBE0-D3(BJ)": -1.26}}, "barrier_eV": {"r²SCAN+rVV10": 0.51, "r²SCAN": 0.51, "rev-vdW-DF2": 0.4, "PBE0-D3(BJ)": 0.55}, "r²SCAN+rVV10": {"zero-point_energies_to_add_eV": {"before the top": 0.09, "top": 0.01, "products": 0.11}, "top's_imaginary_wavenumber_with_the_rest_of_the_film_held_per_cm": 365, "bare_film": {"M's_neighbours_Å": "O 1.64, O 1.66, O 1.67, C 1.98", "X's_neighbours_Å": "Si 1.63, Si 1.64", "angles_at_X_from_M_degrees": [144], "distances_Å": {"M–X": 1.64}, "Bader_charges": {"M": 3.09, "X": -1.63}, "gap_at_Γ_eV": {"r²SCAN+rVV10": 4.68, "PBE0-D3(BJ)": 6.46}}, "before the top": {"distances_Å": {"M–X": 1.69, "M–Y": 2.91, "Y–H": 0.99, "X–H": 1.41}, "Bader_charges": {"M": 3.06, "X": -1.6, "Y": -0.82, "H": 0.72}, "Y's_neighbours_Å": "H 0.99", "gap_at_Γ_eV": {"r²SCAN+rVV10": 4.63, "PBE0-D3(BJ)": 6.42}}, "top": {"distances_Å": {"M–X": 1.84, "M–Y": 2.04, "Y–H": 1.19, "X–H": 1.16}, "Bader_charges": {"M": 3.07, "X": -1.54, "Y": -0.81, "H": 0.66}, "gap_at_Γ_eV": {"r²SCAN+rVV10": 4.62, "PBE0-D3(BJ)": 6.4}}, "products": {"distances_Å": {"M–X": 3.37, "M–Y": 1.61, "Y–H": 2.2, "X–H": 0.96}, "Bader_charges": {"M": 3.12, "X": -1.44, "Y": -0.87, "H": 0.64}, "Y's_neighbours_Å": "Si 1.61", "gap_at_Γ_eV": {"r²SCAN+rVV10": 4.66, "PBE0-D3(BJ)": 6.44}}, "atoms_about_M_at_the_top_Å": "Si(M) 0.00 0.00 0.00; O 0.13 -0.71 1.50; O -1.45 0.81 0.18; O(X) 0.74 1.67 -0.24; C 0.05 -1.30 -1.49; H(H) 1.63 1.01 -0.56; F(Y) 2.01 -0.11 -0.38; H 0.42 -2.17 -0.92; H -0.97 -1.57 -1.77; Si 1.62 2.76 0.70; O 2.22 1.76 1.80; N 3.38 -0.68 1.86; O 2.70 -1.81 -2.33; O 2.56 1.93 -2.65; O 2.70 3.29 -0.38; O 0.93 3.99 1.46; N 4.71 -0.54 -0.62; Si 4.19 -1.20 -2.11; Si 3.49 2.96 -1.76", "rates": {"25 °C": {"log10_prefactor_per_s": 13.9, "log10_rate_once_there_per_s": 5.3, "log10_rate_at_1_bar_per_s": -8.8, "its_range_over_the_methods": [-12.3, -8.8], "free_energy_of_reaction_eV": -0.92}, "400 °C": {"log10_prefactor_per_s": 13.3, "log10_rate_once_there_per_s": 9.5, "log10_rate_at_1_bar_per_s": -1.0, "its_range_over_the_methods": [-2.6, -1.0], "free_energy_of_reaction_eV": -0.37}, "900 °C": {"log10_prefactor_per_s": 13.2, "log10_rate_once_there_per_s": 11.0, "log10_rate_at_1_bar_per_s": 1.7, "its_range_over_the_methods": [0.8, 1.7], "free_energy_of_reaction_eV": 0.34}}}}], "run_times": ["r²SCAN+rVV10 relaxation of the film alone, in VASP, 3 runs (122 atoms): 182 to 243 s each on 16 vCPUs (AMD EPYC, Intel Xeon).", "a search for the reaction's paths with the learned potential PET-MAD and D3(BJ), 3 runs (124 atoms): 4,279 to 4,649 s each on 8 vCPUs (AMD EPYC).", "r²SCAN+rVV10 search for the saddle and its two sides, in VASP, with the learned potential PET-MAD choosing the steps, 6 runs (124 atoms): 1,424 to 2,953 s each on 16 vCPUs (AMD EPYC).", "r²SCAN+rVV10 relaxation of the products, in VASP, with the learned potential PET-MAD choosing the steps, 6 runs (124 atoms): 163 to 377 s each on 16 vCPUs (AMD EPYC, Intel Xeon).", "single points in r²SCAN+rVV10, then rev-vdW-DF2, then r²SCAN, then PBE0-D3(BJ), in VASP, 22 runs (2 to 124 atoms): 238 to 2,025 s each on 16 vCPUs (AMD EPYC, Intel Xeon).", "r²SCAN+rVV10 vibrations of the reacting atoms, by finite differences, in VASP, 24 runs (122 to 124 atoms): 580 to 1,994 s each on 16 vCPUs (AMD EPYC, Intel Xeon).", "r²SCAN+rVV10 single points with no spin, opposed spins and as a triplet, in VASP, 12 runs (124 atoms): 416 to 1,983 s each on 16 vCPUs (AMD EPYC, Intel Xeon).", "r²SCAN+rVV10 relaxation of the film once the gas is taken out, in VASP, with the learned potential PET-MAD choosing the steps, 6 runs (122 atoms): 163 to 480 s each on 16 vCPUs (AMD EPYC).", "r²SCAN+rVV10 relaxation and vibrations of the free gas, in VASP (2 atoms): 341 s on 16 vCPUs (Intel Xeon)."]}